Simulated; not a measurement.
{"material": "amorphous Zn₆₂Ge₃₀In₈ oxide", "nominal_atomic_percent": {"Ge": 12.82, "In": 3.42, "O": 57.26, "Zn": 26.5}, "how_its_cells_were_made": "The learned potential PET-MAD-S 1.6 cooled 6 melts of about 101 atoms (starting temperature 3300 to 3400 K) at 72 to 75 K/ps, with its pressure corrected to DFT's, to 45% of their starting temperature, and then to 300 K in a few ps. VASP, in r²SCAN+rVV10 without spin, then relaxed each glass's atoms and volume at 0 K. Springs kept the hot anions from pairing. So fast a quench leaves more disorder than a real glass has, and the composition may really crystallise or unmix.", "cell": "Number 6 of 6. One cell's values scatter about the glass's.", "atoms_in_the_cell": {"Ge": 13, "In": 2, "O": 56, "Zn": 27}, "structure": {"method": "A learned potential's quench, last relaxed in r²SCAN+rVV10 by our DFT code.", "cubic_cell_side_angstrom": 10.849, "positions_angstrom": {"Ge": [[8.8, 4.0, 4.21], [2.1, 6.41, 1.06], [4.33, 7.13, 9.73], [2.77, 2.65, 6.17], [1.71, 9.91, 6.67], [5.03, 2.35, 8.66], [8.73, 0.09, 1.59], [4.11, 5.56, 6.41], [4.4, 1.22, 1.61], [9.76, 10.13, 9.86], [6.47, 9.14, 5.8], [10.17, 2.44, 6.14], [7.94, 4.95, 10.05]], "In": [[10.75, 10.35, 4.19], [4.94, 4.57, 0.89]], "O": [[4.37, 2.35, 6.95], [5.47, 6.23, 10.6], [2.93, 2.63, 4.45], [6.92, 4.07, 0.31], [4.87, 8.64, 9.09], [4.47, 0.22, 3.09], [9.9, 7.53, 7.36], [6.51, 8.2, 4.29], [10.54, 3.42, 4.63], [8.35, 5.66, 4.79], [2.84, 4.8, 0.92], [1.11, 2.33, 6.65], [7.72, 10.55, 3.0], [2.87, 1.25, 0.81], [3.56, 6.89, 5.46], [4.08, 6.26, 8.12], [5.72, 0.41, 0.75], [1.52, 2.92, 9.34], [1.51, 9.21, 5.05], [0.72, 2.73, 1.64], [4.76, 9.34, 6.12], [5.7, 5.1, 5.9], [2.71, 7.2, 2.53], [9.87, 2.44, 7.94], [8.42, 9.9, 0.2], [5.61, 8.51, 1.32], [8.18, 6.7, 10.36], [5.1, 2.79, 1.94], [0.38, 6.37, 1.08], [9.63, 0.92, 5.35], [2.83, 4.39, 6.71], [9.45, 4.11, 10.26], [1.35, 0.72, 3.41], [7.63, 5.27, 8.35], [6.72, 2.68, 8.29], [6.72, 0.07, 5.83], [8.73, 10.57, 8.49], [7.55, 2.79, 3.7], [4.94, 0.61, 8.8], [1.06, 5.61, 8.76], [2.77, 7.32, 10.52], [10.3, 10.38, 2.11], [0.06, 0.51, 10.33], [9.4, 8.97, 5.0], [8.59, 1.75, 1.13], [2.14, 8.62, 7.76], [8.52, 3.29, 5.96], [8.72, 7.45, 2.06], [10.52, 8.56, 9.84], [5.79, 5.89, 2.5], [7.39, 8.44, 7.08], [0.29, 10.58, 7.39], [0.29, 6.48, 4.29], [9.18, 4.48, 2.52], [4.26, 3.57, 9.64], [2.87, 0.38, 6.26]], "Zn": [[1.17, 2.73, 3.52], [0.66, 1.34, 8.6], [7.11, 2.8, 1.83], [6.51, 6.06, 4.28], [6.96, 7.1, 1.12], [7.75, 1.13, 4.64], [5.33, 10.09, 10.19], [9.32, 9.47, 6.94], [8.3, 8.56, 3.5], [10.78, 4.09, 8.9], [5.94, 9.96, 2.45], [7.08, 4.13, 6.91], [0.96, 0.72, 1.37], [4.57, 7.4, 2.47], [9.77, 7.53, 0.41], [3.03, 0.48, 4.27], [10.13, 6.14, 2.74], [3.9, 8.15, 7.24], [4.86, 0.31, 6.82], [1.95, 7.3, 4.44], [9.83, 6.93, 5.56], [0.68, 7.43, 8.48], [8.19, 1.52, 8.32], [9.85, 3.31, 1.12], [2.09, 3.04, 0.31], [8.19, 7.12, 8.23], [2.62, 4.5, 8.79]]}}, "density": {"method": "The volume that VASP's r²SCAN+rVV10 gave after the learned potential's quench.", "known_error": "It was 4% from the measured density (root mean square) in 45 oxide glasses and dense films.", "g_per_cm3": 4.99}, "thermal_conductivity": {"method": "Calculated by the harmonic theory of Allen and Feldman, in r²SCAN+rVV10 without spin, by our plane-wave PAW DFT code. That relaxed the cell's atoms again at its volume, to 0.003 eV/Å, and found its force constants by perturbation theory, at 500 eV and Γ. They were interpolated to 4×4×4 wavevectors, with the long-ranged forces of the Born charges. A mode's diffusivity sums its couplings to the others by the heat flux, and we gave that sum's delta function a Gaussian's standard deviation of 0.99 meV, which is four spacings of the lower half of the modes. The modes have Bose–Einstein statistics, and the structure is frozen at every temperature. Anharmonicity, the long free paths of sound waves, any electrons' heat and a film's interfaces are left out.", "known_error": "It usually reads low, and it failed its check on films. For about 55 bulk oxide glasses at room temperature, it gave a median 0.8 of the measured value, and 0.65 to 1.1 for eight in ten. About a quarter of those were measured as diffusivities, which we multiplied by our own heat capacities. For 19 oxide and nitride films the median was 0.8 too, but that range was 0.5 to 1.6, and it predicted the changes between one laboratory's films no better than assuming none. In–Zn and In–Ga–Zn oxides read 0.45 to 0.75, and no oxide of Hf or Zr could be checked. Other temperatures are nearly unchecked, and the cold values can be much lower still, as Si₃N₄'s was at 100 K.", "at_300_k_w_per_m_k": 0.665, "along_x_y_and_z_at_300_k_w_per_m_k": [0.656, 0.671, 0.669], "by_temperature_w_per_m_k": {"100 K": 0.415, "150 K": 0.523, "200 K": 0.59, "250 K": 0.635, "300 K": 0.665, "400 K": 0.703, "500 K": 0.724, "600 K": 0.736}}, "dielectric_response": {"method": "Perturbation theory in r²SCAN+rVV10 by our DFT code, on a shifted 2×2×2 mesh, with the ions' part from the harmonic modes at Γ. One soft mode can dominate that part in a cell.", "known_error": "These weren't themselves checked against measurements. In 356 oxide cells both constants were a median 2% above those of a method in VASP, whose static constant erred by about 25% against measured oxides. That one was 1.6 to 1.8 times too high for five of nine films with much La or Zr, and only 0.4 to 0.6 of the four highest measured constants, those of Nb₂O₅, SrTa₂O₆, LaLuO₃ and a bismuth borate.", "electronic_dielectric_constant": 3.55, "static_dielectric_constant": 10.9, "mean_born_charges_e": {"Ge": 3.29, "In": 3.14, "O": -1.89, "Zn": 2.11}}, "run_times": ["r²SCAN+rVV10 relaxation, perturbation theory with a field and Allen–Feldman sums in our DFT code (98 atoms): 589 s on 16 vCPUs (AMD EPYC)."]}